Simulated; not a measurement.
{"formula": "Sr3Bi2Se6", "space_group": "R-3m", "property": "dielectric response", "method": {"name": "r²SCAN perturbation theory for the field, and r²SCAN+rVV10 finite displacements for the vibrations, at 0 K", "program": "dft", "known_error": "In our tests of r²SCAN on salts of Pb or Bi, without spin–orbit coupling, the static permittivity was typically 17% from the measured one and up to 68% (12 crystals), and no electronic permittivity under 10 was compared with a measurement."}, "notes": ["The indices and the reflectance, at normal incidence, hold well below the gap and above the vibrations, and the polarisability is by Clausius and Mossotti's relation. A single permittivity is a mean over directions, and the single index and the reflectance follow from the mean electronic permittivity. The principal indices are listed lowest first, and the birefringence is their spread.", "Tensors have x along a and y in the plane of a and b, and a Born tensor is that of the atom at its site's listed position, with a row for each direction of the field. An element's sites are numbered in the structure's order.", "The listed frequencies are harmonic, at Γ and transverse, with each degenerate set given once. Stability away from Γ wasn't calculated.", "The remaining notes are on the crystal's structure and ground state.", "The ground state's two gaps alone don't show whether spin–orbit coupling has inverted the bands.", "Without spin–orbit coupling, the gap in r²SCAN+rVV10 of a compound of Pb, Bi or Po can be far wider than the real one, as it is in PbTe and Bi₂Te₃.", "With spin–orbit coupling a gap in r²SCAN+rVV10 is usually too narrow, unless the bands are inverted, so it needn't be nearer the real one than the gap without."], "caution": "Some of these results are doubtful; see the notes after them.", "values": {"static_permittivity": 28.4, "electronic_permittivity": 8.28, "ionic_permittivity": 20.2, "refractive_index": 2.88, "principal_refractive_indices": [2.532, 3.036, 3.036], "birefringence": 0.504, "reflectance_below_the_gap": 0.234, "electronic_polarisability_Å3_per_formula_unit": 55.4, "static_permittivity_tensor": [[37.1, 0, 0], [0, 37.1, 0], [0, 0, 11.2]], "electronic_permittivity_tensor": [[9.22, 0, 0], [0, 9.22, 0], [0, 0, 6.41]], "born_charges_e": [{"site": "Sr1", "mean": 2.6, "tensor": [[2.3, 0, 0], [0, 2.3, 0], [0, 0, 3.19]]}, {"site": "Sr2", "mean": 2.5, "tensor": [[2.24, 0, 0], [0, 2.24, 0], [0, 0, 3.02]]}, {"site": "Bi", "mean": 4.52, "tensor": [[5.95, 0, 0], [0, 5.95, 0], [0, 0, 1.66]]}, {"site": "Se1", "mean": -3.25, "tensor": [[-3.56, 0, 0], [0, -3.56, 0], [0, 0, -2.64]]}, {"site": "Se2", "mean": -2.44, "tensor": [[-3.41, 0, 0], [0, -3.41, 0], [0, 0, -0.48]]}, {"site": "Se3", "mean": -2.63, "tensor": [[-2.37, 0, 0], [0, -2.37, 0], [0, 0, -3.15]]}], "infrared_active_frequencies_cm-1": [36, 64, 82, 114, 135, 137, 146, 157, 171, 195], "permittivity_that_each_adds": [8.48, 0.02, 4.55, 3.74, 0.26, 0.33, 1.46, 1.0, 0.25, 0.07], "other_optical_frequencies_cm-1": [23, 39, 59, 104, 110, 133, 144, 156, 171, 203], "highest_polar_longitudinal_frequency_cm-1": 214}, "structure": {"cell": {"a": 4.297, "c": 61.436}, "sites": [["Sr", "3a", 0, 0, 0], ["Sr", "6c", 0, 0, 0.2734], ["Bi", "6c", 0, 0, 0.4541], ["Se", "6c", 0, 0, 0.0896], ["Se", "6c", 0, 0, 0.1888], ["Se", "6c", 0, 0, 0.3633]], "relaxed_in": "r²SCAN+rVV10", "starting_structure": "a calculated one, made by putting other elements into a structure from the Materials Project or the Crystallography Open Database and relaxing it with the learned potential PET-OMat"}, "ground_state": {"method": "r²SCAN+rVV10", "program": "dft", "energy_above_hull_meV_per_atom": 32, "magnetic_order": "none"}, "notes_on_the_results": {"notes": ["The least direct gap is only 0.96 eV in r²SCAN+rVV10, whose gaps are usually too narrow, and spin–orbit coupling is left out, so the electronic permittivity and the figures that follow from it may be far off.", "Of the 20.2 that the ions add to the mean permittivity, 8.48 comes from the vibration at 36 cm⁻¹ (kinetic energy 45% Bi, 28% Sr and 27% Se), 4.55 from that at 82 cm⁻¹ (52% Se and 39% Sr) and 3.74 from that at 114 cm⁻¹ (50% Sr and 43% Se). The polar vibrations' mean frequency, weighted by what each adds and taken over inverse squares, is 51 cm⁻¹.", "The lowest optical vibration's kinetic energy is 74% Bi and 22% Se, and the highest one's 50% Sr and 49% Se.", "Spin–orbit coupling more than halves the gap in r²SCAN+rVV10, so these values, which leave it out, may be far off.", "The structure's symmetry forbids piezoelectricity."]}, "run_times": {"this_property": ["r²SCAN+rVV10 finite-difference Γ-point phonons with their ground state, 2 runs (11 atoms): 93 s (100 k-points) and 3.3 min (361 k-points) on 16 vCPUs (Intel Xeon).", "r²SCAN DFPT permittivity and Born charges with their ground state (11 atoms, 100 k-points, further k-points of its own for the field's response): 2.0 min on 4 vCPUs (AMD EPYC).", "Together these used 85 vCPU-minutes."]}}